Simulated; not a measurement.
{"formula": "YNi5B2", "space_group": "Immm", "property": "Bader charges", "method": {"name": "r²SCAN, with Bader's analysis of the density", "program": "our DFT code", "known_error": "In our tests on over 100 crystals, our DFT code's and VASP's mean charges of an element differed by 0.01 e in the median, and by about 0.3 e at most, in perchlorates, where our DFT code's match a calculation with all the electrons."}, "notes": ["A Bader charge is not an oxidation state: in a salt it's usually smaller, and in an alloy it also counts how the atoms share the space.", "Our own script averages the atoms' charges, and gives any maximum of the density on a bond between two like atoms of a non-metal or metalloid to those atoms.", "Electrons between the atoms, as in an electride, count as an atom's unless the density has a maximum there."], "values": {"mean_charges_e": {"Y": 1.74, "Ni": -0.18, "B": -0.43}, "mean_basin_volumes_Å3": {"Y": 13.3, "Ni": 11.5, "B": 8.7}}, "structure": {"cell": {"a": 3.451, "b": 6.102, "c": 8.371}, "sites": [["Y", "2a", 0, 0, 0], ["Ni", "2d", 0.5, 0, 0.5], ["Ni", "8l", 0, 0.1911, 0.3407], ["B", "4j", 0.5, 0, 0.2624]], "relaxed_in": "r²SCAN", "starting_structure": "a calculated one from the Alexandria database"}, "ground_state": {"method": "r²SCAN", "program": "our DFT code", "energy_above_hull_meV_per_atom": 19, "magnetic_order": "none"}, "run_times": {"this_property": ["Our DFT code, r²SCAN single point with Bader charges (8 atoms, 1,152 k-points): 50 s on 4 vCPUs (AMD EPYC)."]}}